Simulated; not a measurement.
{"formula": "LaNiIrAs2", "space_group": "P4/nmm", "property": "orbital make-up of the electronic states", "method": {"name": "r²SCAN, with Löwdin's projections of the states", "program": "our DFT code", "known_error": "In our tests on 61 crystals, our DFT code and VASP agreed within 0.05 eV on a centre and 1 point on a share nine times in ten, but another choice of orbitals often changes a share by 10 to 60% of itself, and typically moves a centre by 0.1 eV, or by 0.3 for an early metal's d and 0.7 for a metal's p."}, "notes": ["Our DFT code projects the states on free atoms' orbitals, made orthogonal by Löwdin's method, and our own script averages over energy, so counts and shares are approximate.", "A shell's centre is the mean energy of the middle 80% of its filled states, over all its element's atoms, and its marks are the means around their 10% and 90% points. Its count includes its share of the bonds, so a formally empty shell has one too.", "Energies are from the Fermi level, and states are counted down to −12 eV, or −17 for La 5d, As 4s and As 4p. A shell may have gaps between its marks, so its centre is a mean and needn't be a level. Weight in a distant band can pull a mark far out, and the centre too.", "Densities of states are of both spins, and are converged to about 5%, except beside narrow peaks and in dips. Those at the Fermi level are averaged over about 0.1 eV, so beside a steep edge they take in its tail.", "The rest of the states lies in shells that aren't named, such as most elements' outer s, or in no orbital, as between the atoms. Most metals' empty p shells aren't projected on, so their neighbours' counts and shares take in part of that weight.", "The d shell of La is wide enough to take in part of the neighbours' states, so its weight in the filled states and at the Fermi level can be too high.", "The f shell of La is empty in the free atom, so its count is mixed in from other states, and its weight in the filled states and at the Fermi level depends much on the projection.", "These states are calculated without spin–orbit coupling, which would split Ir 5d."], "structure": {"origin_choice": 2, "cell": {"a": 4.338, "c": 9.642}, "sites": [["La", "2c", 0.25, 0.25, 0.2442], ["Ni", "2a", 0.75, 0.25, 0], ["Ir", "2c", 0.25, 0.25, 0.6188], ["As", "2b", 0.75, 0.25, 0.5], ["As", "2c", 0.25, 0.25, 0.8788]], "relaxed_in": "r²SCAN", "starting_structure": "a calculated one, made by putting other elements into a structure from the Materials Project or the Crystallography Open Database and relaxing it with the learned potential PET-OMat"}, "values": {"filled_shells": {"La 5d": {"electrons_per_atom": 2.2, "centre_eV": -2.86, "lower_mark_eV": null, "upper_mark_eV": -0.4}, "La 4f": {"electrons_per_atom": 0.2, "centre_eV": -1.79, "lower_mark_eV": -5.1, "upper_mark_eV": -0.2}, "Ni 3d": {"electrons_per_atom": 8.9, "centre_eV": -1.62, "lower_mark_eV": -3.2, "upper_mark_eV": -0.6}, "Ir 5d": {"electrons_per_atom": 7.9, "centre_eV": -3.28, "lower_mark_eV": -5.8, "upper_mark_eV": -1.2}, "As 4s": {"electrons_per_atom": 1.5, "centre_eV": -11.86, "lower_mark_eV": -13.2, "upper_mark_eV": -7.1}, "As 4p": {"electrons_per_atom": 3.5, "centre_eV": -4.29, "lower_mark_eV": -6.7, "upper_mark_eV": -1.1}}, "states_at_the_fermi_level_per_eV_per_atom": 0.47, "mean_states_per_eV_per_atom_in_ranges_from_the_fermi_level": {"−1.5 to 0 eV": 0.94, "−0.3 to 0 eV": 0.64, "0 to 0.3 eV": 0.42, "0 to 1.5 eV": 0.31}, "shares_at_the_fermi_level_percent": {"Ni 3d": 30, "As 4p": 24, "La 5d": 17, "Ir 5d": 15, "La 4f": 4, "As 4s": 3, "the rest": 7}, "states_at_the_fermi_level_per_eV_per_atom_of_its_element": {"La 5d": 0.4, "La 4f": 0.11, "Ni 3d": 0.7, "Ir 5d": 0.36, "As 4s": 0.037, "As 4p": 0.28}}, "ground_state": {"method": "r²SCAN", "program": "our DFT code", "energy_above_hull_meV_per_atom": 8, "magnetic_order": "none"}, "notes_on_the_results": {"notes": ["Part of La 5d lies far down, among the s bands, which pull its lower mark down to −9.2 eV, so that isn't given as a value.", "Within 1.5 eV of the Fermi level the density of states, per eV and atom and averaged over about 0.1 eV, is highest (1.83) at the lower end of that range. Within 1.5 eV of the Fermi level it is lowest (0.21) at +0.85 eV."]}, "run_times": {"this_property": ["Our DFT code, r²SCAN single point with density of states (10 atoms, 256 k-points, 1,575-point k-mesh for the density of states): 18 s on 16 vCPUs (AMD EPYC)."]}}